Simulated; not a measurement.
{"formula": "Mg2In3Sn3", "space_group": "Pmmm", "property": "surface energy and work function", "of": {"face": "(0 1 0)", "terminations": ["half a plane of Mg2Sn2, with In3Sn at 2.53 Å beneath it as cut", "half a plane of Mg2Sn2, with In3Sn at 2.53 Å beneath it as cut"]}, "method": {"name": "r²SCAN on a slab", "program": "dft", "known_error": "In our r²SCAN tests, work functions were 0.2 eV too low on average and up to 0.7 (37 faces of 16 crystals), and five elements' mean surface energies within 21% of measurement; compounds' are untested."}, "notes": ["The surface stress is rough: in our test on one face of a metal, it went from 0.8 to 1.9 N/m with the mesh and the thickness.", "The cut leaves half of one plane on each side, and a face that ends in a whole plane can have very different values.", "The cut breaks 15.2 In–Sn (3.34 to 3.38 Å), 15.2 Mg–In (3.35 to 3.38 Å), 15.2 Mg–Sn (3.14 to 3.36 Å) and 5.1 Sn–Sn (3.38 Å) bonds per nm², for the two new faces together.", "The slab's two sides end in the same planes, but their atoms may lie differently, so its energy and stress are their means, and any pair of numbers has one for each.", "The slab is bare and stoichiometric. A learned potential (PET-OMat) chose its cut and starting positions, from which r²SCAN relaxed it, with its middle held. A reconstruction may have been missed, and no other thickness was tried.", "The values leave out spin–orbit coupling.", "The remaining notes are on the crystal's structure and ground state.", "r²SCAN puts grey tin, the reference for Sn, about 0.1 eV per atom too far below white tin, the metal (against the real difference in Mehl et al., arXiv:2010.07168). So a metal's formation energy can be about 0.1 eV too high for each Sn atom, as our fit to measured intermetallics also finds, with a wide scatter. That changes its energy above the hull only where elemental Sn is a competing phase."], "values": {"mean_surface_energy_J_per_m2": 0.51, "work_function_eV": [3.83, 3.85], "mean_tensile_surface_stress_averaged_over_directions_N_per_m": 0.1, "outer_atoms_move_out_from_slab_middle_A": [{"Mg": -0.59, "Sn": -0.37}, {"Mg": -0.73, "Sn": -0.37}]}, "structure": {"cell": {"a": 4.48, "b": 5.054, "c": 8.83}, "sites": [["Mg", "2q", 0, 0, 0.2495], ["In", "1e", 0, 0.5, 0], ["In", "2t", 0.5, 0.5, 0.2479], ["Sn", "1b", 0.5, 0, 0], ["Sn", "1d", 0.5, 0, 0.5], ["Sn", "1g", 0, 0.5, 0.5]], "relaxed_in": "r²SCAN", "starting_structure": "a calculated one from the Alexandria database", "slab": {"atoms": 24, "thickness_A": 15.2, "surface_cell": {"a": 4.48, "b": 8.83, "gamma": 90.0}}}, "ground_state": {"method": "r²SCAN", "program": "dft", "energy_above_hull_meV_per_atom": 106, "magnetic_order": "none"}, "notes_on_the_results": {"notes": ["Another cut of this face gives 0.37 J/m², as the mean of its two sides."]}, "run_times": {"this_property": ["The learned potential PET-OMat, first guess at the structure, which DFT may not use (8 atoms): 13 s on 4 vCPUs (AMD EPYC).", "The learned potential PET-OMat, screening and relaxations of candidate slabs, 3 runs (at most 112 atoms): from 20 s (1 face) to 3.1 min (12 faces) on 16 vCPUs (AMD EPYC), summing to 4.0 min.", "r²SCAN relaxation in a fixed cell, 6 runs (cell with vacuum): from 15 s (16 atoms, 72 k-points, 4 steps) to 2.1 min (40 atoms, 24 k-points, 7 steps) on 16 vCPUs, summing to 6.3 min.", "r²SCAN single point, 10 runs: from 8 s (8 atoms, 1,183 k-points) to 2.0 min (40 atoms, 40 k-points, cell with vacuum) on 16 vCPUs, summing to 8.2 min.", "Together these used 4.9 vCPU-hours.", "These runs were for 6 cuts of its faces together."]}}